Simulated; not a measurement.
{"formula": "Ag3Te", "space_group": "I4/mmm", "property": "orbital make-up of the electronic states", "method": {"name": "r²SCAN, with Löwdin's projections of the states", "program": "our DFT code", "known_error": "In our tests on 61 crystals, our DFT code and VASP agreed within 0.05 eV on a centre and 1 point on a share nine times in ten, but another choice of orbitals often changes a share by 10 to 60% of itself, and typically moves a centre by 0.1 eV, or by 0.3 for an early metal's d and 0.7 for a metal's p."}, "notes": ["Our DFT code projects the states on free atoms' orbitals, made orthogonal by Löwdin's method, and our own script averages over energy, so counts and shares are approximate.", "A shell's centre is the mean energy of the middle 80% of its filled states, over all its element's atoms, and its marks are the means around their 10% and 90% points. Its count includes its share of the bonds, so a formally empty shell has one too.", "Energies are from the Fermi level, and states are counted down to −12 eV, or −17 for Te 5s and Te 5p. A shell may have gaps between its marks, so its centre is a mean and needn't be a level. Weight in a distant band can pull a mark far out, and the centre too.", "Densities of states are of both spins, and are converged to about 5%, except beside narrow peaks and in dips. Those at the Fermi level are averaged over about 0.1 eV, so beside a steep edge they take in its tail.", "These states are calculated without spin–orbit coupling, which would split Te 5p."], "caution": "Some of these results are doubtful; see the notes after them.", "structure": {"cell": {"a": 4.353, "c": 17.464}, "sites": [["Ag", "4c", 0, 0.5, 0], ["Ag", "4d", 0, 0.5, 0.25], ["Ag", "4e", 0, 0, 0.1072], ["Te", "4e", 0, 0, 0.3639]], "relaxed_in": "r²SCAN", "starting_structure": "a calculated one from the Alexandria database"}, "values": {"filled_shells": {"Ag 4d": {"electrons_per_atom": 9.9, "centre_eV": -5.02, "lower_mark_eV": -6.1, "upper_mark_eV": -3.8}, "Te 5s": {"electrons_per_atom": 1.9, "centre_eV": -12.09, "lower_mark_eV": -12.7, "upper_mark_eV": -6.1}, "Te 5p": {"electrons_per_atom": 4.7, "centre_eV": -3.89, "lower_mark_eV": -6.6, "upper_mark_eV": -1.2}}, "states_at_the_fermi_level_per_eV_per_atom": 0.16, "mean_states_per_eV_per_atom_in_ranges_from_the_fermi_level": {"−1.5 to 0 eV": 0.22, "−0.3 to 0 eV": 0.14, "0 to 0.3 eV": 0.19, "0 to 1.5 eV": 0.27}, "shares_at_the_fermi_level_percent": {"Te 5p": 30, "Ag 4d": 8, "Te 5s": 7, "the rest": 55}, "states_at_the_fermi_level_per_eV_per_atom_of_its_element": {"Ag 4d": 0.016, "Te 5s": 0.041, "Te 5p": 0.19}}, "ground_state": {"method": "r²SCAN", "program": "our DFT code", "energy_above_hull_meV_per_atom": 105, "magnetic_order": "none"}, "notes_on_the_results": {"notes": ["Within 1.5 eV of the Fermi level the density of states, per eV and atom and averaged over about 0.1 eV, is highest (0.37) at the upper end of that range. Within 1.5 eV of the Fermi level it is lowest (0.13) at −0.40 eV.", "The rest of the states lies in shells that aren't named, such as most elements' outer s, or in no orbital, as between the atoms. At the Fermi level it is so large that the named shells are a poor description. Most metals' empty p shells aren't projected on, so their neighbours' counts and shares take in part of that weight."]}, "run_times": {"this_property": ["Our DFT code, r²SCAN single point with density of states (8 atoms, 9×9×9 k-mesh, 16×16×16 k-mesh for the density of states): 28 s on 16 vCPUs (Intel Xeon)."]}}